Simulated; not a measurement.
{"formula": "NaClO4·2H2O", "space_group": "P-1", "property": "spin–orbit splittings at the band edges", "method": {"name": "r²SCAN with spin–orbit coupling", "program": "dft", "known_error": "In our tests on 11 semiconductors with no atom heavier than tellurium, r²SCAN's split-off energies were typically 5% under the measured ones (in Carrier and Wei, arXiv:cond-mat/0403409), while its gaps are usually too narrow, and its spin splittings have had only one test against measurement (Sakano et al., arXiv:1205.3005)."}, "notes": ["The bands, and so the gap, were made self-consistent with spin–orbit coupling, with no atom moved.", "The crystal has an inversion, which with time reversal keeps every level twofold, so no band's spins are split.", "Coordinates of k are in the reciprocal axes of the conventional cell.", "The remaining notes are on the crystal's structure and ground state.", "The gap in r²SCAN+rVV10 is typically 20 to 30% too narrow, by our tests."], "values": {"r²SCAN_gap_without_the_coupling_eV": 6.32, "r²SCAN_gap_with_the_coupling_eV": 6.31, "valence_top_at": "near k = (−0.17, 0.42, 0.5)", "conduction_bottom_at": "Γ", "valence_spin_splitting_meV": 0, "valence_spin_splitting_coefficient_α_eV_Å": 0, "conduction_spin_splitting_meV": 0, "conduction_spin_splitting_coefficient_α_eV_Å": 0}, "structure": {"cell": {"a": 6.012, "b": 6.895, "c": 7.399, "alpha": 63.9, "beta": 84.4, "gamma": 68.81}, "sites": [["Na", "2i", 0.2067, 0.1092, 0.0121], ["H", "2i", 0.1463, 0.6947, 0.3107], ["H", "2i", 0.2711, 0.6107, 0.1544], ["H", "2i", 0.4523, 0.1743, 0.6405], ["H", "2i", 0.4478, 0.929, 0.7257], ["Cl", "2i", 0.2218, 0.6451, 0.7242], ["O", "2i", 0.0303, 0.8432, 0.7263], ["O", "2i", 0.1612, 0.7465, 0.1664], ["O", "2i", 0.1542, 0.5675, 0.5929], ["O", "2i", 0.2816, 0.4581, 0.9269], ["O", "2i", 0.4335, 0.7068, 0.6528], ["O", "2i", 0.4529, 0.0439, 0.7661]], "relaxed_in": "r²SCAN+rVV10", "starting_structure": "a calculated one from the Materials Project"}, "ground_state": {"method": "r²SCAN+rVV10", "program": "dft", "energy_above_hull_meV_per_atom": 32, "magnetic_order": "none"}, "notes_on_the_results": {"notes": ["Without the coupling, neither edge is a threefold level that lies clear of the other bands, so no split-off energy is given."]}, "run_times": {"this_property": ["r²SCAN single point (24 atoms, 48 k-points): 15 s on 4 vCPUs (AMD EPYC).", "r²SCAN single point (24 atoms, 150 k-points): 11 s on 16 vCPUs (AMD EPYC).", "r²SCAN single point with band energies, 2 runs (24 atoms, 48 k-points): 6 s (bands at 15 k-points) and 9 s (bands at 155 k-points) on 16 vCPUs (AMD EPYC).", "r²SCAN+SOC single point with band energies (24 atoms, 48 k-points, with a search for the band edges over many further k-points): 15 s on 16 vCPUs (AMD EPYC).", "Together these used 12 vCPU-minutes."]}}